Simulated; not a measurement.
{"step": "Rh(acac)(CO)2* → Rh(CH3C(O)CHC(CH2)O)(CO)2* + H*", "covered_by": "H*, 20 in the cell, or 11.2 a nm²", "abbreviations": {"acac": "acetylacetonate, C5H7O2"}, "face": "Rh(211)", "about": "Part of a network of reactions for the thermal atomic layer deposition of Rh on itself. The slab was cut from the crystal at rev-vdW-DF2's lattice (a = 3.811 Å), and is 8.4 Å thick, with its lowest 50% of atoms held. It has (111) terraces three atoms wide, between (100) steps. In rev-vdW-DF2's tests of this slab with Cl, CO and an adatom, a finer k-mesh than the energies' moved an energy of adsorption by up to 0.02 eV (1.3%), a wider cell (where the site was the same) by 0.006 eV (0.4%), and more held layers by 0.03 eV (1.7%), where the percentages are of those energies' mean size. The clean slab has no moment in rev-vdW-DF2, but r²SCAN+rVV10 has a magnetic state that is 2 meV an atom lower, which isn't used.", "method": "Plane-wave PAW DFT in our DFT code. rev-vdW-DF2 made the structures and vibrations, from starts that learned potentials proposed, and r²SCAN+rVV10, optB88-vdW and RPBE are single points on those structures. optB88-vdW is close kin to rev-vdW-DF2, so their agreement shows little. RPBE has no dispersion, so it binds large fragments too weakly, to the slab and to each other. A star marks what is adsorbed. Energies are electronic, with no zero-point energy unless they say so. PET-MAD ran with D3 dispersion. The slab is Rh120, with its lowest 60 atoms held, in a cell of 1.78 nm² by 25 Å, with a dipole correction. Its k-mesh is 2×2 shifted for structures and 2×2 shifted for energies, which are extrapolated from a Gaussian smearing of 0.2 eV. Each energy had a search for lower electronic states. rev-vdW-DF2's also tested for a magnet, and the other methods have spin only where it found one. In a bond or a structure the slab's atoms are marked (s) and the layer's (l), and z is from the slab's highest atom under the layer alone. Atoms count as bonded within 1.22 times the sum of their covalent radii plus 0.1 Å, and hollows of different stacking aren't told apart. Wavenumbers are with the slab held still, so by the reduced mass the stretch of a bond to one of its atoms is too low, by up to about half where that atom is much the lighter. The layer is held still too, so the stretch of a heavy atom's bond to one of its light atoms can be several times too low. The layer's copies are spectators, and whatever the equation names is added to them. Every structure has that same count, which stay whole on the slab but are arranged anew, and its energy is taken against the layer alone, as its own search arranged it, which needn't be the lowest way. What is added can squeeze the spectators into the rest of a small cell, which can cost more than on a wide face at this coverage. Only a metal atom that is added, bare or in a complex, may bond to spectators, and not if one of its ligands is their like. Any other bond to one counts as another species, and so as another step. Whether such a layer would form, or last at a process's temperature, isn't tested here. Each reactant and product is at its lowest found, in a cell of its own with the whole layer. But Rh(acac)(CO)2* was sought by landing the free molecule, so a lower form may lie behind a barrier. A path may pass through such a form, and the values still count from the given one.", "the_layer_alone_in_rev-vdW-DF2": {"copies_by_their_bonds": {"H to 2 Rh": 10, "H to 3 Rh": 10}}, "search": "The learned potential PET-MAD began 18 scans and 40 guesses with the bonds half made, tried tops in 64 further arrangements of the spectators, and refined the lowest. DFT tried 3 of its lowest paths, and a lower one may exist. Moves between sites, of the spectators too, are taken to be faster than the step.", "known_errors": ["Against 15 barriers of small molecules on Ru, Rh, Ir and NiAl, derived from measurements (three are those of functionals that match molecular beams, one of them RPBE), the mean absolute error was 0.41 eV (46% of the mean size) in rev-vdW-DF2, 0.50 (55%) in r²SCAN+rVV10, 0.35 (39%) in optB88-vdW and 0.16 (18%) in RPBE. On average rev-vdW-DF2 put the 7 from the gas 0.56 eV (77%) too low, the 5 splittings on the surface 0.29 eV (31%) too low and the 3 recombinations 0.28 eV (22%) too high. In rev-vdW-DF2, 29 differences between them of over 0.2 eV (0.87 on average) were 58% off, and 86% had the right sign. So rev-vdW-DF2 missed our pass mark (0.2 eV and 25%, with differences under 50% off and 85% right in sign). RPBE met it. Trends between faces are barely tested. No measured case had a halogen, a precursor or a large ligand, or was on Mo or a silicide.", "In all 26 whole reactions that were checked against tabulated enthalpies (of metal halides, carbonyls and RuO₄), all four methods put the way from the gaseous precursor to the film too far uphill, by a mean 1.6 to 1.9 eV a molecule (47% to 57% of the mean size). Their spread doesn't show this error, and how it's shared among the steps is unknown.", "That check is of clean faces. Among spectators only two values were checked, water's binding among O on Ru and CO's barrier to burning among O on Rh (with 0.44 of a layer, against the measured 0.5), and the mean absolute error was 0.18 eV (20% of the mean size) in rev-vdW-DF2, 0.33 (37%) in r²SCAN+rVV10, 0.18 (21%) in optB88-vdW and 0.27 (30%) in RPBE. These are too few for a pass.", "A lower arrangement may exist. A fragment that is no step's reactant has seldom had such a start.", "Of 161 random states and tops on covered faces, a search twice as long from another seed found one lower by over 0.1 eV for 29 (18%), by 1.12 eV at most, and only a higher one for 25. It found one for 1 of the 2 that had none.", "In 14 random cases with no spin in the narrower cells, VASP's r²SCAN+rVV10 gave the saddles' heights over their two ends within 0.008 eV of this program's on average (1.0% of their mean size), and 0.04 eV at worst."], "outcome": "The top is a saddle that was converged on DFT's forces, with a negative curvature along its mode. DFT relaxations from its two sides gave the structures before and after it. Those could stop at 0.05 eV/Å, so either may be a shelf and no true minimum.", "top_above_the_reactants_eV": {"covered": {"rev-vdW-DF2": 0.82, "r²SCAN+rVV10": 0.8, "optB88-vdW": 0.94, "RPBE": 1.09, "range": "0.29 eV, 32% of their mean size (0.14 eV without RPBE)"}, "clean": {"rev-vdW-DF2": 0.53, "r²SCAN+rVV10": 0.47, "optB88-vdW": 0.67, "RPBE": 0.84}}, "top_above_the_free_molecule_eV": {"covered": {"rev-vdW-DF2": -2.2, "r²SCAN+rVV10": -2.95, "optB88-vdW": -1.91, "RPBE": 0.74, "range": "3.69 eV, 189% of their mean size (1.04 eV without RPBE)", "signs": "differ, but only by RPBE's"}, "clean": {"rev-vdW-DF2": -3.59, "r²SCAN+rVV10": -4.3, "optB88-vdW": -3.4, "RPBE": -0.84}}, "rise_of_the_top_from_the_clean_face_eV": {"rev-vdW-DF2": 1.4, "r²SCAN+rVV10": 1.34, "optB88-vdW": 1.49, "RPBE": 1.59, "range": "0.25 eV, 17% of their mean size (0.15 eV without RPBE)", "signs": "agree"}, "entrance": "PET-MAD pressed the molecule through the layer onto the slab and lifted it off in several ways, and DFT relaxed only the highest point of the lowest one or two, with the height of its centre held and springs that keep its bonds from stretching far, which can raise it. A point whose layer then moved by over 0.8 Å is passed over, so the easiest way in may be lower. It lay 3.1 Å from the slab, and at -0.66 eV against the free molecule in rev-vdW-DF2. So no clear barrier over the gas was seen, but the potential may hide one further in.", "rates": {"about": "By transition-state theory, at kT/h over the highest in free energy of the top and the two sides, with no tunnelling, diffusion or count of equivalent paths. Where two fragments meet, a constant is per site, and is to be multiplied by both coverages. The adsorbate's atoms vibrate harmonically on a rigid slab, with imaginary modes and those under 50 cm⁻¹ raised to that, which understates the entropy of what is loosely bound. They leave out the layer's own vibrations and the entropy of its arrangements. The products apart have no energy here, so no rise to them is counted.", "°C": [200, 300, 400], "forward": {"rev-vdW-DF2_zero_point_change_to_the_top_eV": -0.16, "rev-vdW-DF2_prefactor_over_the_top_at_300_°C_per_s": "1.1e+12", "log10_rate_constant_per_s": {"rev-vdW-DF2": [5.0, 6.3, 7.1], "r²SCAN+rVV10": [5.2, 6.4, 7.3], "optB88-vdW": [3.7, 5.1, 6.2], "RPBE": [2.1, 3.9, 5.1], "range": [3.1, 2.5, 2.2], "range_without_RPBE": [1.5, 1.3, 1.1]}}, "from_the_gas": {"about": "Of an ideal gas that is trapped at every collision, and then either leaves or takes this step, on 15 sites a nm². It assumes a free way to where the path begins, which may be a ready hole in the layer, so the real chance may be orders of magnitude lower.", "collisions_per_site_and_s_at_10_Pa": [5000.0, 4600.0, 4200.0], "log10_chance_per_collision_if_the_way_in_is_free": {"rev-vdW-DF2": [0.0, 0.0, 0.0], "r²SCAN+rVV10": [0.0, 0.0, 0.0], "optB88-vdW": [0.0, 0.0, 0.0], "RPBE": [-12.9, -11.7, -10.9], "range": [12.9, 11.7, 10.9], "range_without_RPBE": [0.0, 0.0, 0.0]}}}, "in_rev-vdW-DF2": {"apart": {"Rh(acac)(CO)2*": "Rh to 5 Rh; C to 1 Rh (×4); O to 1 Rh", "H*": "H to 2 Rh"}, "along_the_path": {"before": {"eV_against_the_top_on_the_structures_mesh": -0.53, "parting_C2–H4_Å": 1.11, "bonded": "Rh to 5 Rh; C to 1 Rh (×4); O to 1 Rh"}, "top": {"eV_against_the_top_on_the_structures_mesh": 0.0, "parting_C2–H4_Å": 1.47, "bonded": "Rh to 5 Rh; C to 1 Rh (×5); H to 1 Rh; O to 1 Rh"}, "after": {"eV_against_the_top_on_the_structures_mesh": -0.47, "parting_C2–H4_Å": 2.31, "bonded": "Rh to 5 Rh; C to 1 Rh (×5); H to 3 Rh; O to 1 Rh"}}, "at_the_top": {"bonds_to_the_slab_Å": {"Rh1–Rh(s)": [2.68, 2.72, 2.72, 2.75, 2.87], "C2–Rh(s)": [2.28], "H4–Rh(s)": [1.66], "C8–Rh(s)": [2.15], "C10–Rh(s)": [2.32], "O15–Rh(s)": [2.08], "C16–Rh(s)": [1.95], "C18–Rh(s)": [1.97]}, "own_bonds_Å": {"C2–C6": 1.48, "Rh1–O7": 2.11, "C6–O7": 1.27, "C6–C8": 1.47, "C8–C10": 1.45, "C10–C11": 1.51, "C10–O15": 1.3, "Rh1–C16": 2.04, "C16–O17": 1.18, "Rh1–C18": 2.04, "C18–O19": 1.18}, "bader_charge_e": -0.55, "bader_charges_e": {"Rh1": 0.41, "C2": -0.13, "C6": 0.81, "O7": -1.07, "C8": -0.12, "C10": 0.69, "C11": 0.02, "O15": -1.02, "C16": 0.83, "O17": -1.07, "C18": 0.86, "O19": -1.07}, "work_function_eV": {"the_layer_alone": 5.7, "with_it": 5.44}, "wavenumbers_cm-1": "874i 54 70 72 80 95 104 117 137 155 176 178 191 212 248 278 304 308 339 347 362 367 370 387 395 430 443 490 542 610 664 784 838 883 901 982 990 1052 1087 1145 1186 1312 1344 1387 1399 1411 1424 1433 1707 1803 1838 2934 2975 2993 3004 3037 3047", "to_the_nearest_spectators_Å": ["C18–H(l) 2.26", "H13–H(l) 2.49", "O15–H(l) 2.50"], "structure_Å": "Rh1 0.00 0.00 0.93; C2 2.09 -2.70 1.61; H3 2.76 -3.49 1.96; H4 1.54 -3.28 0.37; H5 1.07 -2.84 1.99; C6 2.57 -1.33 1.89; O7 1.75 -0.37 2.06; C8 4.02 -1.13 2.02; H9 4.57 -2.03 2.33; C10 4.76 0.11 2.15; C11 6.18 0.04 2.66; H12 6.16 0.26 3.74; H13 6.79 0.81 2.17; H14 6.64 -0.95 2.51; O15 4.23 1.29 2.07; C16 -1.25 1.53 1.44; O17 -1.06 2.32 2.30; C18 -1.27 -1.24 1.94; O19 -1.46 -1.42 3.09; Rh(s) -0.31 1.13 -1.52; Rh(s) 0.24 -1.50 -1.50; Rh(s) 2.09 0.23 -0.79; Rh(s) -2.41 0.78 0.06; Rh(s) -1.81 -1.93 0.17; Rh(s) 2.59 -2.43 -0.60; Rh(s) 4.52 -0.68 -0.02; Rh(s) 4.00 1.96 0.12; H(l) -0.98 -3.26 0.95; H(l) 6.83 1.21 -0.28; H(l) 4.28 3.52 0.93"}}, "doubts": ["Some of these results are doubtful; see the notes after them."], "notes_on_the_results": {"doubts": ["In rev-vdW-DF2 1 of 4 starts of Rh(acac)(CO)2* on the clean face didn't stay as they were. The lowest of those became Rh(CO)2* + acac*, 0.12 eV above the given state, which may be short-lived."]}, "run_times": ["a search for a fragment's layers with the learned potential PET-MAD (162 atoms): 3,652 s on 16 vCPUs (AMD EPYC).", "anneals by molecular dynamics, and relaxations with a learned potential, and not DFT (140 atoms): 106 s on one shared H100.", "relaxations with a learned potential, and not DFT (140 atoms): 1 s on one shared H100.", "rev-vdW-DF2 relaxation of a slab in our DFT code, 4 runs (140 atoms): 114 to 231 s each on 16 vCPUs (AMD EPYC).", "rev-vdW-DF2 single point on a slab in our DFT code, with a search for lower electronic states, 4 runs (140 to 159 atoms): 67 to 1,032 s each on 16 vCPUs (AMD EPYC, Intel Xeon).", "a search for a fragment's poses with the learned potential PET-MAD (139 atoms): 3,002 s on 16 vCPUs (Intel Xeon).", "a search for a step's saddles with the learned potential PET-MAD, 2 runs (139 to 159 atoms): 1,036 to 3,506 s each on 16 vCPUs (AMD EPYC).", "a search for a fragment's poses among spectators with the learned potential PET-MAD (159 atoms): 2,738 s on 16 vCPUs (Intel Xeon).", "rev-vdW-DF2 search for a saddle and its ends in our DFT code, with the learned potential PET-MAD choosing the steps (159 atoms): 2,486 s on 16 vCPUs (AMD EPYC).", "r²SCAN+rVV10 single point on a slab in our DFT code, with a search for lower electronic states, 2 runs (140 to 159 atoms): 243 to 290 s each on 16 vCPUs (AMD EPYC).", "optB88-vdW single point on a slab in our DFT code, with a search for lower electronic states, 2 runs (140 to 159 atoms): 122 to 144 s each on 16 vCPUs (Intel Xeon).", "RPBE single point on a slab in our DFT code, with a search for lower electronic states, 2 runs (140 to 159 atoms): 112 to 143 s each on 16 vCPUs (AMD EPYC, Intel Xeon).", "rev-vdW-DF2 force constants of an adsorbate by finite differences in our DFT code, 4 runs (159 atoms): 1,410 to 3,767 s each on 16 vCPUs (AMD EPYC, Intel Xeon)."]}